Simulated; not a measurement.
{"film": "amorphous Al₃O₃N", "guest": "Pt", "method": "Plane-wave PAW DFT in our DFT code, at Γ, in fixed periodic cells with one added atom of the guest. Many starts were proposed by a learned potential, and r²SCAN found every structure here, with a cutoff of 330 eV, coarse grids and a held total spin. Energies are single points at those structures, with a free spin and the program's search for lower electronic states, in r²SCAN, r²SCAN+rVV10 and PBEsol at 570 eV, and in HSE06 and DD-PBE0 at 510 eV. (The cutoffs are smooth, and the program's warnings quote their upper ends, 10% higher.) Another method may prefer another site, spin or path than r²SCAN's. DD-PBE0 is PBE0 with 1/ε∞ of exact exchange, here 0.31. A full shell with a wide gap was tested for a magnetic state only in r²SCAN. There is no spin–orbit coupling, and no thermal or zero-point term. A cell's highest filled and lowest empty Kohn–Sham levels are given where they lie at the guest, shifted for its images, which can put them outside the gap.", "cells": "The film is modelled by 6 periodic cells, with no surface, which were chosen from 12 for a low energy and a wide gap. First the learned potential PET-MAD-S 1.6 quenched them from the melt at a median rate of about 60 K/ps, with springs to keep hot anions from pairing. r²SCAN, in an earlier build of our DFT code, then aged each by keeping whichever of over 100 local disturbances lowered it, and r²SCAN+rVV10 relaxed it to zero stress. This record uses 2 of them.", "check_against_measurements": "We found no measured energy of solution or charge level to check these against. Ten ions' bonds in silica, two silicate glasses and As₂Se₃ were a mean of 3.7% from those in X-ray absorption, and mostly too long, which missed our mark of 3%. The measured ions have compensating charges nearby, which these lack, and six are in a glass of another composition.", "known_errors": "Cells scatter by a median 0.14 eV, and in 10 trials another seed's first search moved the stablest energy by a mean of 0.15 eV (each about 6% of a typical one), and at worst by 0.65 eV. In cells four times as large, 9 energies at charge +1 moved by a mean of 0.02 eV (about 1%), 16 at +2 by 0.10 eV (2%), and 10 at higher charges by 0.25 eV (5%), and at worst by 0.53 eV. About a tenth of charged sites have a potential that is centred away from the guest, and can be further off. VASP's r²SCAN, at the same structures, differed from 21 energies of solution by a mean of 0.04 eV (1.5%). A search twice as hard found a site over 0.1 eV lower for 16 of 81 charges, and ended that much higher for 3. Real films have rarer and deeper sites, and other defects, than a few small cells do, and their density may differ.", "film_alone": {"atoms_in_a_cell": {"Al": 48, "N": 16, "O": 48}, "density_g_per_cm3": 3.19, "r²SCAN_permittivity_at_Γ_as_a_median_of_three_cells": {"static": 8.93, "optical": 3.19}, "gap_at_Γ_eV": {"r²SCAN": 3.8, "r²SCAN+rVV10": 3.74, "PBEsol": 3.14, "HSE06": 4.7, "DD-PBE0": 5.99}}, "definitions": "An energy of solution is that of moving one atom from its own crystal (fcc Pt, relaxed in each semilocal method on a dense mesh), or from the vacuum, to the lowest site found in a cell. Any electrons go to or from the middle of that method's gap. A real contact sets another Fermi level, and each eV higher adds the charge × 1 eV, so a negative energy needn't mean that the metal dissolves. A charge is the whole cell's, and needn't be the guest's oxidation state. Its images are corrected by Kumagai and Oba's scheme. Charges from −1 to +4 were tried. A learned potential relaxed over 100 starts in a cell, in its voids and its bonds, and at each charge r²SCAN relaxed the lowest few and some others. In cell 2 r²SCAN also started from low sites found there for Pd. The guest replaces no atom, so a slow reaction with the film could end lower. A charge has values only if r²SCAN leaves no loose electron, hole or spin in the film in at least half of the cells, though the film's own bonds may take up or give a pair of electrons. A level under 0 or over the gap lies in a band. Two of the film's atoms count as bonded up to 0.33 Å over their covalent radii's sum, unless both are Si, Ge, B or P and they share two or more N, O or C neighbours. A bond is listed as broken or made only if their distance also changes by over 0.5 Å, and a metal's contacts with metals, Si or Ge aren't listed.", "stablest_charge_at_mid-gap": {"r²SCAN": "0", "r²SCAN+rVV10": "0", "PBEsol": "0", "HSE06": "0", "DD-PBE0": "0"}, "its_mean_energy_of_solution_eV": {"from_its_crystal": {"r²SCAN": 2.09, "r²SCAN+rVV10": 2.05, "PBEsol": 2.08}, "from_the_free_atom": {"r²SCAN": -3.58, "r²SCAN+rVV10": -4.06, "PBEsol": -4.33, "HSE06": -2.93, "DD-PBE0": -2.88}}, "references'_moments_μB": {"the_free_atom": 2.0}, "mean_charge_levels_over_the_valence_edge_eV": {"r²SCAN": {"+4/+3": -0.59, "+3/+2": 0.1, "+2/0": 1.33, "0/−1": 3.42}, "r²SCAN+rVV10": {"+4/+3": -0.58, "+3/+2": 0.11, "+2/0": 1.33, "0/−1": 3.39}, "PBEsol": {"+4/+3": -0.73, "+3/+2": -0.14, "+2/0": 1.18, "0/−1": 3.08}, "HSE06": {"+4/+3": -0.06, "+3/+2": 0.7, "+2/0": 2.09, "0/−1": 4.24}, "DD-PBE0": {"+4/+3": 0.6, "+3/+2": 1.4, "+2/0": 2.83, "0/−1": 5.01}}, "methods_agree_on": {"the_stablest_charge": true, "the_sign_from_its_crystal": true, "the_sign_from_the_free_atom": true}, "by_charge": {"−1": {"mean_from_its_crystal_eV": {"r²SCAN": 3.61, "r²SCAN+rVV10": 3.57, "PBEsol": 3.59}, "mean_from_the_free_atom_eV": {"r²SCAN": -2.06, "r²SCAN+rVV10": -2.54, "PBEsol": -2.82, "HSE06": -1.04, "DD-PBE0": -0.86}, "r²SCAN_lowest_sites": {"cell 1": {"from_its_crystal_eV": 3.84, "charge_correction_in_that_eV": 0.21, "film's_bonds_changed": {"broken": {"Al–N": 2, "Al–O": 2}, "made": {"Al–O": 2, "Al–N": 1}}, "neighbours_Å": "N 2.03, O 2.09, Al 2.37, Al 3.09", "guest's_Bader_charge_e": -0.52, "cell's_moment_μB": 1.0, "guest's_Hirshfeld_moment_μB": 0.03, "atoms_within_3.6_Å_of_the_guest_xyz": "N -0.70 1.75 -0.74; O 0.77 -1.92 0.31; Al -0.57 -0.93 -2.10; Al 0.90 2.54 -0.47; Al -0.84 -2.64 0.23; Al 1.93 -2.01 -1.03; Al -2.08 2.09 0.32; Al 2.99 0.39 0.66; N 1.17 -1.28 -2.60; N -1.62 -2.27 -1.48; O -0.44 0.02 3.18; Al -0.99 1.70 -2.56; O 3.17 -0.94 -0.47; N 2.69 2.01 -0.16; N 2.34 0.88 2.36; N -1.69 -2.33 1.91; O -1.69 2.26 2.03; O 1.01 1.64 -2.92; O 0.80 3.21 1.20; O -1.26 0.12 -3.36"}, "cell 2": {"from_its_crystal_eV": 3.37, "charge_correction_in_that_eV": 0.18, "film's_bonds_changed": {"broken": {"Al–O": 4, "Al–N": 1}, "made": {"Al–O": 5}}, "neighbours_Å": "N 2.26, Al 2.37, O 2.52, Al 2.57, Al 2.63, Al 2.83", "guest's_Bader_charge_e": -1.14, "cell's_moment_μB": 1.0, "guest's_Hirshfeld_moment_μB": 0.42, "highest_filled_level": {"over_the_film's_valence_edge_eV": 2.13, "share_on_the_guest": 0.36}, "lowest_empty_level": {"over_the_film's_valence_edge_eV": 3.18, "share_on_the_guest": 0.39}, "atoms_within_3.6_Å_of_the_guest_xyz": "N 1.28 -1.02 -1.56; Al 1.36 -0.49 1.88; O -2.40 0.53 0.53; Al -0.01 -2.28 -1.20; Al -1.50 0.19 2.15; Al -2.61 -1.00 -0.44; Al 0.92 0.42 -2.69; O -1.62 -1.71 -1.89; O 0.07 -0.15 3.14; O 1.46 2.85 0.19; N 0.55 2.20 -2.31; O -0.76 -3.17 0.24; O 1.56 -2.24 2.02; N 3.08 0.39 1.49"}}}, "0": {"mean_from_its_crystal_eV": {"r²SCAN": 2.09, "r²SCAN+rVV10": 2.05, "PBEsol": 2.08}, "mean_from_the_free_atom_eV": {"r²SCAN": -3.58, "r²SCAN+rVV10": -4.06, "PBEsol": -4.33, "HSE06": -2.93, "DD-PBE0": -2.88}, "r²SCAN_lowest_sites": {"cell 1": {"from_its_crystal_eV": 2.04, "film's_bonds_changed": {"broken": {"Al–N": 2, "Al–O": 2}, "made": {"Al–O": 2, "Al–N": 1}}, "neighbours_Å": "N 2.02, O 2.08, Al 2.36, Al 3.06", "guest's_Bader_charge_e": -0.5, "cell's_moment_μB": 0, "highest_filled_level": {"over_the_film's_valence_edge_eV": 0.56, "share_on_the_guest": 0.62}, "atoms_within_3.6_Å_of_the_guest_xyz": "N -0.73 1.74 -0.74; O 0.79 -1.91 0.29; Al -0.55 -0.91 -2.10; Al 0.86 2.55 -0.45; Al -0.85 -2.59 0.24; Al 1.94 -2.00 -1.05; Al -2.10 2.12 0.34; Al 2.97 0.39 0.63; N -1.70 -2.18 -1.48; N 1.15 -1.29 -2.63; O -0.46 0.02 3.17; Al -1.03 1.71 -2.55; N 2.64 2.00 -0.17; O 3.18 -0.89 -0.56; N 2.33 0.86 2.35; N -1.70 -2.33 1.91; O 0.94 1.60 -2.96; O -1.71 2.28 2.04; O 0.78 3.21 1.22; O -1.46 0.09 -3.24"}, "cell 2": {"from_its_crystal_eV": 2.13, "film's_bonds_changed": {"broken": {"Al–O": 5, "Al–N": 1}, "made": {"Al–O": 5}}, "neighbours_Å": "N 2.09, O 2.10, Al 2.42, Al 2.47", "guest's_Bader_charge_e": -0.54, "cell's_moment_μB": 0, "highest_filled_level": {"over_the_film's_valence_edge_eV": 0.62, "share_on_the_guest": 0.6}, "atoms_within_3.6_Å_of_the_guest_xyz": "N 1.28 -0.89 -1.39; O -1.91 0.31 0.82; Al 1.35 -0.41 1.97; Al -0.03 -2.21 -1.10; Al 0.90 0.54 -2.55; Al -2.63 -0.99 -0.27; O -1.66 -1.63 -1.75; Al -1.61 0.16 2.56; O -0.83 -3.06 0.34; O 0.03 -0.07 3.22; N 0.48 2.31 -2.22; O 1.40 2.94 0.28; O 1.48 -2.15 2.12; N 3.04 0.48 1.58"}}}, "+1": {"mean_from_its_crystal_eV": {"r²SCAN": 3.27, "r²SCAN+rVV10": 3.19, "PBEsol": 3.15}, "mean_from_the_free_atom_eV": {"r²SCAN": -2.4, "r²SCAN+rVV10": -2.92, "PBEsol": -3.26, "HSE06": -1.99, "DD-PBE0": -2.03}, "r²SCAN_lowest_sites": {"cell 1": {"from_its_crystal_eV": 3.49, "charge_correction_in_that_eV": 0.17, "film's_bonds_changed": {"broken": {"Al–N": 2, "Al–O": 2}, "made": {"Al–O": 2, "Al–N": 1}}, "neighbours_Å": "N 1.95, O 2.00, Al 2.52, Al 3.13", "guest's_Bader_charge_e": -0.0, "cell's_moment_μB": 1.0, "guest's_Hirshfeld_moment_μB": 0.61, "highest_filled_level": {"over_the_film's_valence_edge_eV": -0.67, "share_on_the_guest": 0.49}, "lowest_empty_level": {"over_the_film's_valence_edge_eV": 0.37, "share_on_the_guest": 0.57}, "atoms_within_3.6_Å_of_the_guest_xyz": "N -0.66 1.60 -0.90; O 0.72 -1.86 0.05; Al -0.52 -0.94 -2.27; Al 0.95 2.50 -0.69; Al -0.90 -2.67 0.06; Al -2.07 2.08 0.16; O -0.40 0.01 2.97; Al 1.99 -2.04 -1.21; Al 3.07 0.39 0.49; N -1.68 -2.17 -1.64; N 1.19 -1.28 -2.75; N 2.38 0.86 2.18; O -1.66 2.25 1.85; N -1.67 -2.34 1.74; N 2.70 1.98 -0.35; Al -1.01 1.69 -2.75; O 0.79 3.14 0.99; O 3.20 -0.94 -0.65; O 0.97 1.59 -3.05"}, "cell 2": {"from_its_crystal_eV": 3.04, "charge_correction_in_that_eV": 0.17, "film's_bonds_changed": "none", "neighbours_Å": "N 2.12, O 2.17, O 2.40, O 2.42, Al 2.47", "guest's_Bader_charge_e": 0.15, "cell's_moment_μB": 1.0, "guest's_Hirshfeld_moment_μB": 0.66, "highest_filled_level": {"over_the_film's_valence_edge_eV": 0.49, "share_on_the_guest": 0.49}, "lowest_empty_level": {"over_the_film's_valence_edge_eV": 1.9, "share_on_the_guest": 0.61}, "atoms_within_3.6_Å_of_the_guest_xyz": "N 0.55 0.90 -1.83; O 0.14 -1.23 1.79; O -2.19 -0.75 0.62; O 1.71 1.67 0.35; Al 1.67 -0.64 -1.71; Al -0.99 1.94 -1.59; Al 1.70 -1.89 1.27; N 1.66 -2.25 -0.65; O -0.76 2.02 1.96; Al -1.53 -1.04 2.29; Al 0.50 2.81 1.01; O -2.43 0.91 -1.79; Al 2.14 1.94 -1.44; Al 2.75 0.97 1.58; N -0.82 3.22 -0.29; Al -2.53 -2.28 -0.29; O 1.52 1.25 2.81; O -1.36 -2.78 -1.65; O 3.14 0.43 -1.55; Al 0.22 -3.40 -0.93"}}}, "+2": {"mean_from_its_crystal_eV": {"r²SCAN": 3.23, "r²SCAN+rVV10": 3.13, "PBEsol": 2.86}, "mean_from_the_free_atom_eV": {"r²SCAN": -2.44, "r²SCAN+rVV10": -2.98, "PBEsol": -3.55, "HSE06": -2.41, "DD-PBE0": -2.55}, "r²SCAN_lowest_sites": {"cell 1": {"from_its_crystal_eV": 3.21, "charge_correction_in_that_eV": 0.48, "film's_bonds_changed": {"broken": {"Al–O": 4, "Al–N": 3}, "made": {"Al–N": 1, "Al–O": 3}}, "neighbours_Å": "O 1.97, N 2.04, O 2.08, N 2.11, Al 2.37, Al 2.93", "guest's_Bader_charge_e": 0.48, "cell's_moment_μB": 0, "highest_filled_level": {"over_the_film's_valence_edge_eV": -0.14, "share_on_the_guest": 0.48}, "atoms_within_3.6_Å_of_the_guest_xyz": "O 0.00 -1.77 0.87; N 1.99 0.17 0.44; O -0.51 1.97 -0.39; N -2.10 -0.17 0.04; Al -1.69 1.42 0.86; Al 2.38 -1.22 -0.64; O -0.92 1.10 2.47; Al 0.89 0.63 -2.72; Al -0.59 -1.00 2.71; Al -2.37 -0.27 -1.77; O 1.64 -1.13 -2.24; Al 2.10 -0.20 2.18; N -0.91 -0.43 -3.02; Al 0.44 -3.19 -0.06; O 2.23 1.53 -1.83; Al -2.90 -1.51 0.91; Al -1.53 2.66 -1.82"}, "cell 2": {"from_its_crystal_eV": 3.25, "charge_correction_in_that_eV": 0.67, "film's_bonds_changed": {"broken": {"Al–N": 2, "Al–O": 3}, "made": {"Al–O": 4}}, "neighbours_Å": "O 2.10, N 2.10, N 2.13, N 2.21, Al 2.60", "guest's_Bader_charge_e": 0.39, "cell's_moment_μB": 0, "highest_filled_level": {"over_the_film's_valence_edge_eV": -0.45, "share_on_the_guest": 0.52}, "lowest_empty_level": {"over_the_film's_valence_edge_eV": 2.99, "share_on_the_guest": 0.35}, "atoms_within_3.6_Å_of_the_guest_xyz": "O -0.89 1.75 -0.74; N 0.47 -0.19 -2.04; N 1.40 -1.58 0.28; N -0.64 0.36 2.08; Al 0.50 1.86 1.74; Al 2.05 -0.99 -1.39; Al -1.14 -1.13 -2.21; Al 0.10 1.63 -2.21; O 2.12 1.61 1.02; O -2.26 -1.62 0.73; Al -1.36 -1.73 2.29; Al -3.25 -0.17 0.15; Al 0.62 -3.19 -0.37; Al 1.81 -1.76 2.16; N -0.74 -2.84 -1.69; O -2.87 -0.85 -1.65; O 0.32 3.39 0.83; Al 1.84 3.00 -0.14"}}}, "+3": {"mean_from_its_crystal_eV": {"r²SCAN": 5.03, "r²SCAN+rVV10": 4.9, "PBEsol": 4.57}, "mean_from_the_free_atom_eV": {"r²SCAN": -0.64, "r²SCAN+rVV10": -1.21, "PBEsol": -1.84, "HSE06": -0.76, "DD-PBE0": -0.96}, "r²SCAN_lowest_sites": {"cell 1": {"from_its_crystal_eV": 5.3, "charge_correction_in_that_eV": 1.15, "film's_bonds_changed": {"broken": {"Al–N": 3, "Al–O": 2}, "made": {"Al–O": 3}}, "neighbours_Å": "N 1.90, O 1.95, O 2.04, N 2.11, Al 2.37, Al 3.03", "guest's_Bader_charge_e": 0.68, "cell's_moment_μB": 1.0, "guest's_Hirshfeld_moment_μB": 0.31, "highest_filled_level": {"over_the_film's_valence_edge_eV": -0.65, "share_on_the_guest": 0.42}, "lowest_empty_level": {"over_the_film's_valence_edge_eV": 0.53, "share_on_the_guest": 0.29}, "atoms_within_3.6_Å_of_the_guest_xyz": "N 1.83 0.10 0.47; O -0.09 -1.76 0.83; O -0.42 1.95 -0.43; N -2.11 -0.06 0.05; Al -1.59 1.52 0.87; Al 2.50 -1.10 -0.68; O -0.79 1.17 2.45; Al -2.24 -0.24 -1.77; Al -0.54 -0.93 2.73; Al 1.00 0.68 -2.77; O 1.77 -1.04 -2.27; Al 2.18 -0.11 2.22; N -0.79 -0.38 -3.03; Al 0.53 -3.12 -0.08; Al -2.82 -1.44 0.93; O 2.33 1.55 -1.81; Al -1.38 2.72 -1.85"}, "cell 2": {"from_its_crystal_eV": 4.76, "charge_correction_in_that_eV": 1.37, "film's_bonds_changed": {"broken": {"Al–N": 4, "Al–O": 4}, "made": {"Al–O": 8}}, "neighbours_Å": "N 2.12, N 2.12, N 2.14, O 2.17", "guest's_Bader_charge_e": 0.45, "cell's_moment_μB": 1.0, "highest_filled_level": {"over_the_film's_valence_edge_eV": -0.54, "share_on_the_guest": 0.48}, "atoms_within_3.6_Å_of_the_guest_xyz": "N -0.50 0.52 1.99; N 0.41 -0.23 -2.07; N 1.38 -1.62 0.25; O -0.85 1.87 -0.68; Al 1.99 -1.04 -1.49; Al 0.08 1.58 -2.22; Al 0.62 1.98 1.81; Al -1.13 -1.24 -2.24; O 2.13 1.61 0.96; O -2.21 -1.79 0.76; Al -3.20 -0.34 0.11; Al 1.85 -1.75 2.12; Al 0.69 -3.25 -0.39; O -2.84 -1.02 -1.65; Al -1.30 -2.33 2.24; N -0.70 -2.96 -1.70; Al 1.91 2.92 -0.25; Al -2.26 0.93 2.59"}}}, "+4": {"mean_from_its_crystal_eV": {"r²SCAN": 7.52, "r²SCAN+rVV10": 7.35, "PBEsol": 6.87}, "mean_from_the_free_atom_eV": {"r²SCAN": 1.85, "r²SCAN+rVV10": 1.24, "PBEsol": 0.46, "HSE06": 1.65, "DD-PBE0": 1.43}, "r²SCAN_lowest_sites": {"cell 1": {"from_its_crystal_eV": 7.7, "charge_correction_in_that_eV": 2.27, "film's_bonds_changed": {"broken": {"Al–N": 3, "Al–O": 2}, "made": {"Al–O": 4}}, "neighbours_Å": "N 1.85, O 1.90, O 2.02, N 2.02, Al 3.00", "guest's_Bader_charge_e": 0.98, "cell's_moment_μB": 2.0, "guest's_Hirshfeld_moment_μB": 0.7, "highest_filled_level": {"over_the_film's_valence_edge_eV": -1.53, "share_on_the_guest": 0.32}, "lowest_empty_level": {"over_the_film's_valence_edge_eV": -0.54, "share_on_the_guest": 0.37}, "atoms_within_3.6_Å_of_the_guest_xyz": "N 1.74 0.16 0.61; O -0.29 -1.80 0.54; O -0.24 1.96 -0.45; N -2.01 0.15 0.17; Al -1.50 1.87 0.86; Al 2.50 -1.03 -0.58; Al -2.22 -0.14 -1.69; O -0.67 1.29 2.43; O 1.81 -0.95 -2.18; Al 1.08 0.79 -2.69; N -0.75 -0.29 -2.90; Al -0.57 -0.57 2.97; Al -2.72 -1.29 1.05; Al 0.57 -3.15 -0.10; Al 2.22 -0.02 2.35; O 2.36 1.64 -1.69; Al -1.29 2.75 -1.80; O 2.35 -2.69 0.00"}, "cell 2": {"from_its_crystal_eV": 7.33, "charge_correction_in_that_eV": 2.63, "film's_bonds_changed": {"broken": {"Al–N": 4, "Al–O": 4}, "made": {"Al–O": 8}}, "neighbours_Å": "N 2.07, N 2.13, N 2.13, O 2.21, O 2.50", "guest's_Bader_charge_e": 0.85, "cell's_moment_μB": 0.0, "guest's_Hirshfeld_moment_μB": 0.6, "highest_filled_level": {"over_the_film's_valence_edge_eV": -1.3, "share_on_the_guest": 0.36}, "lowest_empty_level": {"over_the_film's_valence_edge_eV": -0.5, "share_on_the_guest": 0.57}, "atoms_within_3.6_Å_of_the_guest_xyz": "N -0.45 0.66 1.91; N 1.45 -1.55 0.15; N 0.45 -0.15 -2.08; O -0.75 1.94 -0.73; O -1.90 -1.51 0.59; O 2.07 1.63 0.78; Al 2.07 -0.98 -1.61; Al 0.66 2.13 1.74; Al 0.13 1.67 -2.30; Al -1.07 -1.17 -2.39; Al -3.16 -0.20 -0.02; Al 1.93 -1.67 2.03; Al -1.19 -2.22 2.14; Al 0.78 -3.21 -0.48; O -2.74 -0.92 -1.73; N -0.60 -2.87 -1.82; Al -2.22 1.03 2.51"}}}}, "doubts": ["Some of these results are doubtful; see the notes after them."], "notes_on_the_results": {"doubts": ["At charge −1 in cell 1, in r²SCAN, r²SCAN+rVV10, PBEsol, HSE06 and DD-PBE0, an electron lies in the film, away from the guest.", "At charge −1 in cell 1, the film ends 0.15 eV lower in r²SCAN once the guest is taken out again, and that gain isn't counted.", "At charge 0 in cell 1, the film ends 0.15 eV lower in r²SCAN once the guest is taken out again, and that gain isn't counted.", "At charge +1 in cell 1, the film ends 0.15 eV lower in r²SCAN once the guest is taken out again, and that gain isn't counted.", "At charge +3 in cell 2, in PBEsol, a hole lies in the film, or in a new bond between its anions.", "At charge +3 in cell 2, in r²SCAN, r²SCAN+rVV10, HSE06 and DD-PBE0, much of the spin lies in the film, away from the guest.", "At charge +4 in cell 2, in PBEsol, a hole lies in the film, or in a new bond between its anions.", "At charge +4 in cell 2, in r²SCAN, r²SCAN+rVV10, HSE06 and DD-PBE0, much of the spin lies in the film, away from the guest.", "At charge +4 in cell 2, the state in r²SCAN, r²SCAN+rVV10, PBEsol, HSE06 and DD-PBE0 has a moment of about 0 μB, but the structure was found with 2.", "At charge +4 in cell 2, the program questions the state or energy in r²SCAN, r²SCAN+rVV10 and PBEsol (cancelled_moments)."]}, "run_times": ["the guest's starting places, by geometry alone, 2 runs: 7 to 9 s each on 4 vCPUs (AMD EPYC 9755).", "relaxations with a learned potential, and not DFT, 24 runs (113 atoms): 4 to 22 s each on one shared H100.", "relaxations at each charge, in r²SCAN at the searches' cutoff, in our DFT code, 2 runs (113 atoms): 115 to 132 s each on one H100.", "single points in r²SCAN, then r²SCAN+rVV10, then PBEsol, with the search for lower states, in our DFT code, 14 runs (112 to 113 atoms): 37 to 461 s each on 8 vCPUs (AMD EPYC, AMD EPYC 9755).", "single points in HSE06, then DD-PBE0, with the search for lower states, in our DFT code, 2 runs (112 atoms): 12 to 13 s each on one H200.", "relaxations of the film with the guest taken out, in r²SCAN at the searches' cutoff, in our DFT code, 3 runs (112 atoms): 127 to 597 s each on 4 vCPUs (AMD EPYC 9755).", "single points in r²SCAN, with the search for lower states, in our DFT code, 3 runs (112 atoms): 71 to 220 s each on 8 vCPUs (AMD EPYC 9755).", "single points in HSE06, then DD-PBE0, with the search for lower states, in our DFT code, 12 runs (113 atoms): 22 to 47 s each on one H100.", "relaxations at each charge, in r²SCAN at the searches' cutoff, in our DFT code, 7 runs (113 atoms): 105 to 1,269 s each on 4 vCPUs (AMD EPYC 9755).", "the free atom in r²SCAN, in our DFT code (1 atoms): 597 s on 8 vCPUs (Intel Xeon).", "the free atom in r²SCAN+rVV10, in our DFT code (1 atoms): 1,055 s on 8 vCPUs (Intel Xeon).", "the free atom in PBEsol, in our DFT code (1 atoms): 42 s on 8 vCPUs (AMD EPYC).", "the free atom in HSE06, in our DFT code (1 atoms): 280 s on 8 vCPUs (Intel Xeon).", "the free atom in DD-PBE0, in our DFT code (1 atoms): 139 s on 8 vCPUs (AMD EPYC 9755).", "the guest's own crystal, relaxed in r²SCAN, in our DFT code (1 atoms): 18 s on 8 vCPUs (Intel Xeon).", "the guest's own crystal, relaxed in r²SCAN+rVV10, in our DFT code (1 atoms): 19 s on 8 vCPUs (Intel Xeon).", "the guest's own crystal, relaxed in PBEsol, in our DFT code (1 atoms): 13 s on 8 vCPUs (Intel Xeon)."]}